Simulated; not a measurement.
{"formula": "TlSe", "space_group": "I4/mcm", "property": "relaxed structure and ground state", "method": {"name": "r²SCAN+rVV10", "program": "dft", "spin_orbit_shift_from": {"band gap": "r²SCAN+rVV10+SOC", "formation energy": "r²SCAN+rVV10+SOC"}, "in_general": "The crystal is relaxed with density functional theory in a plane-wave PAW code, using r²SCAN+rVV10, with spin. That is r²SCAN, a meta-GGA functional, with the nonlocal rVV10 term for dispersion forces. DFT starts from a learned potential's guess (PET-MAD or PET-OMat) where that lies near the starting structure, and from the starting structure too where the guess goes far. A few collinear magnetic orders are tried wherever a moment survives, and the relaxation keeps the starting symmetry unless such an order lowers it. All this is at 0 K, for perfectly ordered crystals, without zero-point energy, spin–orbit coupling or a Hubbard U."}, "values": {"volume_Å3_per_atom": 28.27, "density_g_per_cm3": 8.32, "formation_energy_eV_per_atom": -0.371, "cohesive_energy_eV_per_atom": 2.9, "band_gap_eV": 0.14, "least_direct_gap_eV": 0.81, "formation_energy_with_spin_orbit_eV_per_atom": -0.329, "band_gap_with_spin_orbit_eV": 0.11, "magnetic_order": "none"}, "structure": {"cell": {"a": 8.023, "c": 7.027}, "sites": [["Tl", "4a", 0, 0, 0.25], ["Tl", "4b", 0, 0.5, 0.25], ["Se", "8h", 0.1802, 0.6802, 0]], "relaxed_in": "r²SCAN+rVV10", "starting_structure": "a measured one from the Crystallography Open Database", "before_relaxation": {"space_group": "I4/mcm", "cell": {"a": 8.02, "c": 6.971}, "sites": [["Tl", "4a", 0, 0, 0.25], ["Tl", "4b", 0, 0.5, 0.25], ["Se", "8h", 0.1784, 0.6784, 0]]}}, "measured": ["Measured at an unlisted temperature: a = 8.020 Å and c = 6.971 Å (Bradtmöller et al., Zeitschrift für anorganische und allgemeine Chemie 620, 1073, 1994; COD 1523293). The relaxed volume is 0.9% larger. In the measured cell, the relaxed fractional coordinates put every atom within 0.02 Å of its measured place."], "notes_on_the_results": {"notes": ["Relaxed TlSe: space group I4/mcm, 8 atoms in the primitive cell, 28.27 Å³ per atom, 8.32 g/cm³", "Neighbours: Tl1 has 8 Se at 3.43 Å and 2 Tl at 3.51 Å. Tl2 has 4 Se at 2.70 Å [TlSe₄ tetrahedron, angles 99 to 115°]. Se has 6 Tl (2 at 2.70 and 4 at 3.43 Å, the nearest two 81° apart).", "Formation energy: −0.371 eV per atom, from hcp Tl (space group P6_3/mmc) and trigonal Se (space group P3_121).", "Magnetism: no moments survive from a start with parallel spins.", "Band gap (r²SCAN+rVV10): 0.14 eV, indirect, from the zone-boundary point k = (1, 0, 0) to a point near k = (0.5, 0.5, 0.26). The least direct gap is 0.81 eV, at a point near k = (0, 0, 0.86). Here k is in the reciprocal axes of the conventional cell.", "Band gap in r²SCAN+rVV10, with spin–orbit coupling: 0.11 eV, against 0.14 eV without it. With it the least direct gap is 0.66 eV.", "In r²SCAN+rVV10 the coupling raises the formation energy by 0.042 eV per atom, to −0.329."]}, "run_times": {"this_calculation": ["r²SCAN+rVV10 single point, 4 runs (8 atoms, 45 k-points): from 6 s (spin-polarised, light settings) to 58 s (spin-polarised) on 4 vCPUs, summing to 81 s.", "r²SCAN+rVV10 relaxation (8 atoms, 72 k-points, 6 steps): 68 s on 4 vCPUs (AMD EPYC).", "r²SCAN+rVV10 relaxation (8 atoms, 192 k-points, 3 steps): 26 s on 16 vCPUs (AMD EPYC).", "r²SCAN+rVV10 single point with band energies, 5 runs (8 atoms, 5×5×5 k-mesh): from 10 s (bands at 10 k-points) to 17 s (bands at 20 k-points) on 4 vCPUs (AMD EPYC), summing to 68 s.", "r²SCAN+rVV10+SOC single point with band energies (8 atoms, 45 k-points, bands at 12 k-points): 32 s on 16 vCPUs (Intel Xeon).", "Together these used 30 vCPU-minutes."]}}